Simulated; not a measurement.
{"formula": "C2H8Br3CuNO", "space_group": "P-1", "property": "relaxed structure and formation energy", "method": {"name": "r²SCAN+rVV10", "program": "dft", "known_error": "On molecular and organic crystals with hydrogen in our tests, none with a Hubbard U, it put 14 formation energies 0.1 eV per atom below their measured enthalpies, and made volumes 5% too small, on average. Its competing phases and elements may have used any of our builds. Put on one zero, their energies agreed within 0.13 meV per atom in nine of ten, but about one magnetic run in fifty ended in another state."}, "notes": ["A learned potential took the relaxation's first steps, and DFT finished it. No distortion of lower symmetry was looked for, except any that an order of spins or orbitals brings, so the crystal may be unstable against one.", "The hull is built from a list of measured and predicted phases of these elements, in the same method. Most of those were relaxed by a learned potential and then loosely by DFT, which in a few left the potential's cell as it was.", "In our tests the cohesive energies of 22 transition metals missed by 0.4 eV per atom on average, and a compound carries its elements' errors in proportion.", "The formation energy leaves out zero-point energy, which matters with so much hydrogen, and in our tests those of compounds rich in N–H bonds lay 0.06 to 0.19 eV per atom below their measured enthalpies.", "An organic compound can lie far above the hull and still keep, since its bonds change only over high barriers.", "The groups are judged by their atoms' distances, and leave out bonds to metals.", "A label such as H1 counts that element's sites, in the structure's order.", "The formation energy is relative to N₂ molecules, H₂ molecules, fcc Cu, graphite, O₂ molecules and solid Br₂.", "Our list of phases has no other structure of this formula, so none was compared.", "r²SCAN binds monovalent Cu in halides too weakly against divalent Cu and the metal, by 0.3 to 0.5 eV for each Cu atom in our tests against measurement. So it makes the real CuCl, CuBr and CuI unstable, and halides with less Cu too stable.", "Its gap is called direct or indirect in the zone of the magnetic cell, which is twice as large as the crystal's primitive cell and folds its bands.", "Without a U, the gap in r²SCAN+rVV10 of a compound with moments on an open d shell can be several times too narrow.", "r²SCAN+rVV10 can choose the wrong magnetic order, or give one to a crystal that really has none."], "values": {"formation_energy_eV_per_atom": -0.461, "energy_above_hull_meV_per_atom": 91, "cohesive_energy_eV_per_atom": 3.61, "band_gap_eV": 0.94, "gap_is_direct": false, "least_direct_gap_eV": 0.95, "density_g_per_cm3": 3.01, "volume_Å3_per_atom": 12.6, "magnetic_order": "antiferromagnetic", "kind_of_order_is_decided_in_this_method": true, "net_moment_μB_per_formula_unit": 0.0, "covalent_groups_of_non_metals_per_formula_unit": {"C2H8NO": 1}, "dimensions_of_bonding": 1, "is_polar": false, "nearest_neighbours_Å": {"H–O": 0.98, "N–H": 1.03, "H–C": 1.09, "H–Br": 2.32, "Cu–Br": 2.41}, "neighbours": {"N": "3 H at 1.03 Å and 1 C at 1.49 Å", "H1, H5, H7 and H8": "1 C at 1.09 to 1.10 Å", "H2": "1 N at 1.03 Å, facing 1 O at 1.83 Å (N–H···O 151°)", "H3": "1 O at 0.98 Å, facing 1 Br at 2.32 Å (O–H···Br 179°)", "H4": "1 N at 1.03 Å, facing 1 Br at 2.53 Å (N–H···Br 142°)", "H6": "1 N at 1.03 Å, facing 1 Br at 2.39 Å (N–H···Br 152°)", "Cu": "5 Br (4 at 2.41 to 2.47 and 1 at 2.80 Å) [CuBr₅ square pyramid]", "C1": "2 H at 1.09 and 1.10 Å (108° apart), 1 O at 1.43 Å and 1 C at 1.50 Å (O–C–C 108°)", "C2": "2 H at 1.09 Å (109° apart), 1 N at 1.49 Å and 1 C at 1.50 Å (N–C–C 111°)", "O": "1 H at 0.98 Å and 1 C at 1.43 Å", "Br1": "2 Cu at 2.46 and 2.47 Å (96° apart)", "Br2": "1 H at 2.39 Å (bonded to another atom) and 1 Cu at 2.41 Å", "Br3": "1 H at 2.32 Å (bonded to another atom) and 2 Cu at 2.42 and 2.80 Å (Cu–Br–Cu 90°)"}, "shortest_distances_of_other_pairs_Å": {"Cu–Cu": 3.66}, "lowest_mixture_of_other_formulas": [{"formula": "NH4Br", "space_group": "P-43m", "share_of_atoms": 0.375, "formation_energy_eV_per_atom": -0.6, "structure_is_from": "the Materials Project"}, {"formula": "(H3O)Br", "space_group": "R3m", "share_of_atoms": 0.156, "formation_energy_eV_per_atom": -0.827, "structure_is_from": "the Materials Project"}, {"formula": "Cu3Br4", "space_group": "P-43m", "share_of_atoms": 0.146, "formation_energy_eV_per_atom": -0.405, "structure_is_from": "OQMD"}, {"formula": "(H3O)Br·2H2O", "space_group": "Cc", "share_of_atoms": 0.115, "formation_energy_eV_per_atom": -0.978, "structure_is_from": "the Materials Project"}, {"formula": "CH4", "space_group": "I-43m", "share_of_atoms": 0.104, "formation_energy_eV_per_atom": -0.258, "structure_is_from": "the Materials Project"}, {"formula": "C", "share_of_atoms": 0.104}], "energy_above_that_mixture_meV_per_atom": 91}, "structure": {"cell": {"a": 6.387, "b": 8.044, "c": 8.728, "alpha": 67.7, "beta": 79.31, "gamma": 78.27}, "sites": [["N", "2i", 0.2257, 0.2517, 0.4934], ["H", "2i", 0.0557, 0.3572, 0.2072], ["H", "2i", 0.1072, 0.3211, 0.5538], ["H", "2i", 0.1337, 0.3703, 0.7833], ["H", "2i", 0.1648, 0.1483, 0.4828], ["H", "2i", 0.2086, 0.5367, 0.0912], ["H", "2i", 0.3487, 0.1929, 0.5674], ["H", "2i", 0.3808, 0.4761, 0.3472], ["H", "2i", 0.4383, 0.2926, 0.2724], ["Cu", "2i", 0.239, 0.9283, 0.1096], ["C", "2i", 0.1361, 0.4609, 0.216], ["C", "2i", 0.3117, 0.3739, 0.3271], ["O", "2i", 0.0144, 0.4202, 0.7158], ["Br", "2i", 0.1282, 0.9114, 0.8604], ["Br", "2i", 0.2789, 0.874, 0.3949], ["Br", "2i", 0.4185, 0.2493, 0.9419]], "relaxed_in": "r²SCAN+rVV10", "before_relaxation": {"source": "a calculated one from the Materials Project", "space_group": "P-1", "cell": {"a": 6.495, "b": 8.427, "c": 8.974, "alpha": 68.47, "beta": 79.88, "gamma": 76.94}, "sites": [["N", "2i", 0.2252, 0.2548, 0.49], ["H", "2i", 0.0437, 0.3641, 0.21], ["H", "2i", 0.1091, 0.3217, 0.552], ["H", "2i", 0.1452, 0.3707, 0.7756], ["H", "2i", 0.1668, 0.155, 0.4796], ["H", "2i", 0.1913, 0.5348, 0.103], ["H", "2i", 0.3528, 0.1981, 0.5595], ["H", "2i", 0.3738, 0.4675, 0.3481], ["H", "2i", 0.4229, 0.2932, 0.2713], ["Cu", "2i", 0.2391, 0.9325, 0.108], ["C", "2i", 0.1223, 0.4608, 0.2231], ["C", "2i", 0.3011, 0.3722, 0.3285], ["O", "2i", 0.0277, 0.4261, 0.7066], ["Br", "2i", 0.126, 0.9097, 0.8666], ["Br", "2i", 0.2815, 0.8857, 0.387], ["Br", "2i", 0.4193, 0.2449, 0.9372]]}}, "notes_on_the_results": {"notes": ["Through its 5 Br, Cu shares edges with 2 Cu. That count leaves out N, C and O.", "The strongest bonds, judged by their lengths, form chains and separate C₂H₈ON groups, and the shortest contact between those is H–O at 1.83 Å. That joins two of one kind of part, and not parts of different kinds. Between atoms other than H it is N–O at 2.78 Å.", "The relaxed crystal is itself among the listed phases, one from the Materials Project, and the Materials Project or the COD lists a sample in its space group."]}, "run_times": {"relaxation_and_ground_state": ["The learned potential PET-MAD, first guess at the structure, which DFT may not use (32 atoms): 23 s on 4 vCPUs (AMD EPYC).", "r²SCAN+rVV10 single point, 22 runs: from 8 s (32 atoms, 48 k-points, light settings) to 28 s (64 atoms, 24 k-points, spin-polarised, light settings) on 16 vCPUs (AMD EPYC), summing to 7.3 min.", "r²SCAN+rVV10 relaxation, 5 runs (spin-polarised): from 28 s (32 atoms, 96 k-points, 2 steps) to 1.9 min (64 atoms, 36 k-points, 8 steps) on 16 vCPUs (AMD EPYC), summing to 4.5 min.", "r²SCAN+rVV10 single point with band energies, 2 runs (64 atoms, 48 k-points, spin-polarised): 1.9 min (bands at 74 k-points) and 2.0 min (bands at 125 k-points) on 16 vCPUs (AMD EPYC).", "Together these used 4.2 vCPU-hours."]}}